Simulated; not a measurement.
{"formula": "BaSr2Fe2O6", "space_group": "I4/mmm", "property": "relaxed structure and formation energy", "method": {"name": "r²SCAN+U (U = 2.5 eV on Fe)", "program": "dft", "known_error": "On oxides and halides with a U in our tests, it missed measured formation enthalpies by 0.03 eV per atom and volumes by 1% on average. Its competing phases and elements may have used one too. Put on one zero, their energies agreed within 0.13 meV per atom in nine of ten, but about one magnetic run in fifty ended in another state."}, "notes": ["A learned potential took the relaxation's first steps, and DFT finished it. No distortion of lower symmetry was looked for, except any that an order of spins or orbitals brings, so the crystal may be unstable against one.", "The hull is built from a list of measured and predicted phases of these elements, in the same method. Most of those were relaxed by a learned potential and then loosely by DFT, which in a few left the potential's cell as it was.", "The energies of the metals with a U, and of O₂, F₂ and Cl₂, each have a shift that is fitted to measured formation enthalpies.", "A label such as O1 counts that element's sites, in the structure's order.", "The formation energy is relative to bcc Ba, fcc Sr (ferromagnetic in r²SCAN, unlike the real metal; the moments lower that metal by about 8 meV per Sr atom), Fe's fitted energy and O₂'s fitted energy.", "Our list of phases has no other structure of this formula, so none was compared.", "Its gap is called direct or indirect in the zone of the magnetic cell, which is twice as large as the crystal's primitive cell and folds its bands.", "In our tests on oxides, the gap in r²SCAN with a U missed measured ones by 0.5 eV on average, and was about as often too wide as too narrow.", "r²SCAN+U can choose the wrong magnetic order, or give one to a crystal that really has none."], "structure": {"cell": {"a": 3.929, "c": 20.738}, "sites": [["Ba", "2a", 0, 0, 0], ["Sr", "4e", 0, 0, 0.1823], ["Fe", "4e", 0, 0, 0.3912], ["O", "4e", 0, 0, 0.3008], ["O", "8g", 0, 0.5, 0.0915]], "relaxed_in": "r²SCAN+U (U = 2.5 eV on Fe)", "before_relaxation": {"source": "a calculated one from the Open Quantum Materials Database", "space_group": "I4/mmm", "cell": {"a": 3.931, "c": 20.521}, "sites": [["Ba", "2a", 0, 0, 0], ["Sr", "4e", 0, 0, 0.1822], ["Fe", "4e", 0, 0, 0.3917], ["O", "4e", 0, 0, 0.3004], ["O", "8g", 0, 0.5, 0.0919]]}}, "values": {"formation_energy_eV_per_atom": -2.5, "energy_above_hull_meV_per_atom": 29, "band_gap_eV": 1.97, "gap_is_direct": false, "least_direct_gap_eV": 2.11, "density_g_per_cm3": 5.4, "volume_Å3_per_atom": 14.55, "magnetic_order": "antiferromagnetic", "kind_of_order_is_decided_in_this_method": true, "net_moment_μB_per_formula_unit": 0.0, "dimensions_of_bonding": 3, "is_polar": false, "nearest_neighbours_Å": {"Fe–O": 1.87, "Sr–O": 2.46, "Ba–O": 2.73}, "neighbours": {"Ba": "8 O at 2.73 Å [distorted BaO₈ cube]", "Sr": "9 O (1 at 2.46, 4 at 2.72 and 4 at 2.80 Å)", "Fe": "5 O (1 at 1.87 and 4 at 2.00 Å) [FeO₅ square pyramid]", "O1": "1 Fe at 1.87 Å and 5 Sr (1 at 2.46 and 4 at 2.80 Å)", "O2": "2 Fe at 2.00 Å (159° apart), 2 Sr at 2.72 Å and 2 Ba at 2.73 Å"}, "shortest_distances_of_other_pairs_Å": {"Sr–Fe": 3.17, "Ba–Fe": 3.58, "Ba–Sr": 3.78, "Ba–Ba": 3.93, "Sr–Sr": 3.93, "Fe–Fe": 3.93}, "lowest_mixture_of_other_formulas": [{"formula": "Sr3Fe2O6", "space_group": "I4/mmm", "share_of_atoms": 0.5, "formation_energy_eV_per_atom": -2.55, "structure_is_from": "the Materials Project"}, {"formula": "Ba2SrFe2O6", "space_group": "I4/mmm", "share_of_atoms": 0.5, "formation_energy_eV_per_atom": -2.509, "structure_is_from": "OQMD"}], "energy_above_that_mixture_meV_per_atom": 29}, "notes_on_the_results": {"notes": ["Through its 8 O, Ba shares faces with 2 Sr, edges with 4 Ba and 8 Fe, and corners with 8 Sr. Through its 9 O, Sr shares faces with 1 Ba, 4 Sr and 4 Fe, edges with 4 Sr, and corners with 4 Ba, 4 Sr and 1 Fe. Through its 5 O, Fe shares faces with 4 Sr, edges with 4 Ba, and corners with 1 Sr and 4 Fe (Fe–O–Fe 159°).", "Occupations of the d shells' natural orbitals, out of 1 for each spin, with U = 2.5 eV on Fe: Fe, majority 1.00 × 3, 0.98 × 2 and minority 0.28, 0.25, 0.15 × 2, 0.11."]}, "run_times": {"relaxation_and_ground_state": ["The learned potential PET-OMat, first guess at the structure, which DFT may not use (11 atoms): 13 s on 4 vCPUs (AMD EPYC).", "r²SCAN+U single point, 6 runs (11 atoms, spin-polarised): from 11 s (64 k-points) to 19 s (243 k-points, light settings) on 4 vCPUs (AMD EPYC), summing to 82 s.", "r²SCAN+U single point, 8 runs (spin-polarised): from 11 s to 17 s (both of those: 22 atoms, 100 k-points, light settings) on 16 vCPUs (AMD EPYC), summing to 1.8 min.", "r²SCAN+U search for the lowest filling of the orbitals (11 atoms, 25 k-points, spin-polarised, light settings): 18 s on 4 vCPUs (AMD EPYC).", "r²SCAN+U relaxation, 2 runs (spin-polarised): 11 s (11 atoms, 256 k-points, 5 steps) and 13 s (22 atoms, 32 k-points, 6 steps) on 16 vCPUs (AMD EPYC).", "r²SCAN+U single point (11 atoms, 243 k-points, light settings): 11 s on 4 vCPUs (AMD EPYC).", "r²SCAN+U single point with band energies, 2 runs (22 atoms, 128 k-points, spin-polarised): 19 s (bands at 30 k-points) and 38 s (bands at 56 k-points) on 16 vCPUs (AMD EPYC).", "Together these used 59 vCPU-minutes."]}}